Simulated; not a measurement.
{"material": "amorphous Sc₃₆Al₃₅Hf₂₉ oxide", "nominal_atomic_percent": {"Al": 13.23, "Hf": 10.96, "O": 62.19, "Sc": 13.61}, "how_its_cells_were_made": "The learned potential PET-MAD-S 1.6 cooled 6 melts of about 100 atoms (starting temperature 3700 to 4400 K) at 82 to 96 K/ps, with its pressure corrected to DFT's, to 45% of their starting temperature, and then to 300 K in a few ps. VASP, in r²SCAN+rVV10 without spin, then relaxed each glass's atoms and volume at 0 K. Springs kept the hot anions from pairing. So fast a quench leaves more disorder than a real glass has, and the composition may really crystallise or unmix.", "cells": 6, "density": {"method": "The volume that VASP's r²SCAN+rVV10 gave after the learned potential's quench.", "known_error": "It was 4% from the measured density (root mean square) in 45 oxide glasses and dense films.", "g_per_cm3": 5.53}, "thermal_conductivity": {"method": "Calculated by the harmonic theory of Allen and Feldman, in r²SCAN+rVV10 without spin, by our plane-wave PAW DFT code. That relaxed each cell's atoms again at its volume, to 0.003 eV/Å, and found its force constants by perturbation theory, at 500 eV and Γ. They were interpolated to 4×4×4 wavevectors, with the long-ranged forces of the Born charges. A mode's diffusivity sums its couplings to the others by the heat flux, and we gave that sum's delta function a Gaussian's standard deviation of 1.2 to 1.3 meV, which is four spacings of the lower half of the modes. The modes have Bose–Einstein statistics, and the structure is frozen at every temperature. Anharmonicity, the long free paths of sound waves, any electrons' heat and a film's interfaces are left out.", "known_error": "It usually reads low, and it failed its check on films. For about 55 bulk oxide glasses at room temperature, it gave a median 0.8 of the measured value, and 0.65 to 1.1 for eight in ten. About a quarter of those were measured as diffusivities, which we multiplied by our own heat capacities. For 19 oxide and nitride films the median was 0.8 too, but that range was 0.5 to 1.6, and it predicted the changes between one laboratory's films no better than assuming none. In–Zn and In–Ga–Zn oxides read 0.45 to 0.75, and no oxide of Hf or Zr could be checked. Other temperatures are nearly unchecked, and the cold values can be much lower still, as Si₃N₄'s was at 100 K.", "numerical_tests": "In tests on three to fourteen oxide cells each, other k-points, a higher cutoff or HSE06 moved the value at 300 K by under 2%. Twice the atoms moved Al₂O₃'s by 2%, and SiO₂'s by −1 ± 8%. VASP's force constants, with our own sum, agreed within 3% in two cells.", "cautions": ["Some of these results are doubtful; see the notes after them."], "at_300_k_w_per_m_k": 1.01, "its_standard_error_over_the_cells": 0.02, "by_cell_at_300_k_w_per_m_k": {"1": 1.03, "2": 0.959, "3": 1.03, "4": 1.07, "5": 0.975, "6": 1.01}, "thermal_diffusivity_at_300_k_mm2_per_s": 0.4, "by_temperature_w_per_m_k": {"100 K": 0.429, "150 K": 0.643, "200 K": 0.807, "250 K": 0.925, "300 K": 1.01, "400 K": 1.12, "500 K": 1.18, "600 K": 1.22}, "notes_on_the_results": {"cautions": ["In cell 1, some interpolated modes away from Γ are imaginary, and are left out.", "In cell 1, halving or doubling the Gaussian changes the value at 100 K by 11%."]}}, "minimum_thermal_conductivity": {"method": "Cahill and Pohl's formula, for comparison, with the speeds of sound from Voigt's averages of VASP's r²SCAN+rVV10 elastic constants. For those a learned potential proposed how the ions follow a strain.", "known_error": "For about 75 oxides and nitrides, the value at 300 K was a median 1.0 times the measured one, and 0.7 to 1.6 for eight in ten. Such cells' Young's moduli average about a fifth under the measured ones, so the speeds are probably a tenth low.", "longitudinal_and_transverse_speeds_km_per_s": [6.02, 3.13], "at_300_k_w_per_m_k": 1.1, "at_high_temperature_w_per_m_k": 1.3}, "thermodynamics": {"method": "Our harmonic sums over the same r²SCAN+rVV10 modes of our DFT code, at constant volume.", "known_error": "They weren't checked against measurements. They leave out anharmonicity, expansion, the glass transition and the configurational entropy.", "heat_capacity_j_per_g_k": {"100 K": 0.162, "150 K": 0.262, "200 K": 0.345, "250 K": 0.409, "300 K": 0.457, "400 K": 0.52, "500 K": 0.556, "600 K": 0.578}, "vibrational_entropy_at_300_k_j_per_k_and_mole_of_atoms": 17.0, "zero_point_energy_mev_per_atom": 75.9}, "vibrations": {"method": "Our sums over the same harmonic r²SCAN+rVV10 modes and Allen–Feldman diffusivities of our DFT code, with the cells pooled. A participation ratio is 1 where all atoms share a mode's energy equally.", "known_error": "They weren't checked against measurements. In four cells of various glasses, VASP's wavenumbers agreed within about 5 cm⁻¹ (root mean square). So small a cell describes the lowest band poorly, and overstates a localised mode's participation ratio.", "columns": ["per cent of the modes", "their mean diffusivity in mm²/s", "per cent of the conductivity at 300 K", "their mean participation ratio at Γ", "per cent of the infrared intensity at Γ, by the Born charges of every cell"], "by_wavenumber_per_cm": {"0 to 100": [5.8, 0.693, 13.9, 0.17, 0.9], "100 to 200": [14.6, 0.433, 21.1, 0.31, 4.0], "200 to 300": [15.8, 0.433, 21.1, 0.43, 12.6], "300 to 400": [15.8, 0.391, 17.1, 0.44, 19.9], "400 to 500": [14.7, 0.343, 12.1, 0.42, 22.5], "500 to 600": [12.2, 0.298, 7.3, 0.35, 17.8], "600 to 700": [9.0, 0.278, 4.1, 0.3, 9.8], "700 to 800": [7.2, 0.255, 2.4, 0.22, 6.6], "800 to 900": [4.2, 0.186, 0.8, 0.11, 4.7], "900 to 1000": [0.7, 0.13, 0.1, 0.04, 1.1], "1000 to 1100": [0.1, 0.028, 0.0, 0.02, 0.1]}}, "dielectric_response": {"method": "Perturbation theory in r²SCAN+rVV10 by our DFT code, on a shifted 2×2×2 mesh, with the ions' part from the harmonic modes at Γ. One soft mode can dominate that part in a cell, so these are medians over every cell.", "known_error": "These weren't themselves checked against measurements. In 356 oxide cells both constants were a median 2% above those of a method in VASP, whose static constant erred by about 25% against measured oxides. That one was 1.6 to 1.8 times too high for five of nine films with much La or Zr, and only 0.4 to 0.6 of the four highest measured constants, those of Nb₂O₅, SrTa₂O₆, LaLuO₃ and a bismuth borate.", "electronic_dielectric_constant": 3.76, "static_dielectric_constant": 18.2, "mean_born_charges_e": {"Al": 2.91, "Hf": 4.73, "O": -2.25, "Sc": 3.69}}, "run_times": ["r²SCAN+rVV10 relaxation, perturbation theory with a field and Allen–Feldman sums in our DFT code, 6 runs (98 to 103 atoms): 476 to 564 s each on 16 vCPUs (AMD EPYC)."]}